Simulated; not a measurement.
{"formula": "MnPd5Au6", "space_group": "Immm", "property": "altermagnetism and spin splitting", "method": {"name": "r²SCAN", "program": "dft", "known_error": "Its classing of a given order agreed with a second analysis for all 137 antiferromagnets in our tests, so it is as sure as the calculated order and structure."}, "notes": ["The values leave out spin–orbit coupling.", "The remaining notes are on the crystal's structure and ground state.", "r²SCAN can give a metal moments that are too large, or that the real one lacks, and can choose the wrong order."], "structure": {"cell": {"a": 4.061, "b": 7.868, "c": 12.16}, "sites": [["Mn", "2a", 0, 0, 0], ["Pd", "2d", 0.5, 0, 0.5], ["Pd", "4i", 0, 0, 0.3314], ["Pd", "4j", 0.5, 0, 0.1602], ["Au", "4h", 0, 0.2468, 0.5], ["Au", "8l", 0, 0.2512, 0.1668]], "relaxed_in": "r²SCAN", "starting_structure": "a calculated one from the Alexandria database"}, "values": {"is_altermagnet": false, "largest_spin_moment_within_a_sphere_μB": 4.34}, "ground_state": {"method": "r²SCAN", "program": "dft", "energy_above_hull_meV_per_atom": 10, "magnetic_order": "antiferromagnetic"}, "notes_on_the_results": {"notes": ["In the calculated order, spins are parallel out to 4.06 Å, and opposed in all of the Mn–Mn pairs at 7.52 Å and in none at 7.87 Å. The real crystal's pattern can be another.", "It isn't an altermagnet, since a translation takes one spin's atoms to the other's, which makes the two spins' bands the same at every k-point. None of the orders that were searched is one."]}}